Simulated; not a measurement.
{"formula": "CoNb3Se8", "space_group": "Pmm2", "property": "magnetic ground state among collinear orders", "method": {"name": "r²SCAN+rVV10", "program": "dft", "known_error": "On metals of V to Ni other than oxides and halides in our tests, it told rightly whether a magnet has a net moment or is an antiferromagnet in 82 of 96, made strong magnets' net moments 14% too large on average, and gave moments to 13 of 22 that have no magnetic order. Its competing phases and elements may have used any of our builds. Put on one zero, their energies agreed within 0.13 meV per atom in nine of ten, but about one magnetic run in fifty ended in another state."}, "notes": ["The moments are spins alone, and a site's is that within a sphere whose radius is about 0.4 of its atom's shortest bond.", "A label such as Co1 counts that element's sites, in the structure's order.", "Moments that are too large can reverse the polarisation's sign, as they do in iron.", "In our tests, without rVV10, r²SCAN made most magnetic metals' net moments too large, a few by over half. A weak moment can be several times too large, and even a large one may not be real.", "Without a U, r²SCAN+rVV10 can turn an insulating sulfide or selenide with moments into a metal, as r²SCAN did GaV₄S₈ in our tests, though most such metals had no gap in HSE06 either."], "caution": "Some of these results are doubtful; see the notes after them.", "structure": {"cell": {"a": 3.467, "b": 24.591, "c": 6}, "sites": [["Co", "1a", 0, 0, 0], ["Co", "1c", 0.5, 0, 0.4562], ["Nb", "1b", 0, 0.5, 0.3118], ["Nb", "1d", 0.5, 0.5, 0.8118], ["Nb", "2g", 0, 0.2413, 0.3114], ["Nb", "2h", 0.5, 0.2415, 0.8117], ["Se", "2g", 0, 0.0563, 0.3164], ["Se", "2g", 0, 0.1732, 0.6457], ["Se", "2g", 0, 0.3087, 0.6447], ["Se", "2g", 0, 0.4322, 0.9784], ["Se", "2h", 0.5, 0.0501, 0.8037], ["Se", "2h", 0.5, 0.1732, 0.1443], ["Se", "2h", 0.5, 0.3086, 0.1452], ["Se", "2h", 0.5, 0.4322, 0.4784]], "relaxed_in": "r²SCAN+rVV10", "starting_structure": "a calculated one, made by putting other elements into a structure from the Materials Project or the Crystallography Open Database and relaxing it with the learned potential PET-OMat"}, "values": {"magnetic_order": "ferrimagnetic", "kind_of_order_is_decided_in_this_method": false, "net_moment_μB_per_formula_unit": 1.82, "magnetisation_T": 0.083, "site_moments_μB": {"Co1": -1.06, "Co2": -0.43, "Nb1": 0.52, "Nb2": 0.52, "Nb3": 0.47, "Nb4": 0.46, "Se1": 0.06}, "spin_polarisation_at_fermi_level_percent": -66, "list_of_orders_from_another_structure_or_filling": [{"order": "the ground state's order (spins opposed in none of the Co–Co pairs at 3.46 Å, all of the Co–Nb pairs at 6.24 Å and none of the Nb–Nb pairs at 6.38 Å)", "energy_meV_per_magnetic_atom": -0.5}, {"order": "parallel spins", "energy_meV_per_magnetic_atom": 0}, {"order": "spins opposed in none of the Co–Co pairs at 3.46 Å, half of the Co–Nb pairs at 6.24 Å and half of the Nb–Nb pairs at 6.38 Å (0.6 μB on Co)", "energy_meV_per_magnetic_atom": 1.7}]}, "ground_state": {"method": "r²SCAN+rVV10", "program": "dft", "energy_above_hull_meV_per_atom": 57}, "notes_on_the_results": {"notes": ["By their coarse meshes of k-points, the list's energies can be several meV off.", "The runs in the list of orders had another structure, spin state or filling of the orbitals than the ground state, so their energies don't measure the coupling of its spins.", "The polarisation is averaged over about 0.1 eV, and is negative since it favours the minority spin.", "The crystal's relaxation began in space group P-6m2 with 12 atoms in the primitive cell, and didn't keep that symmetry.", "The magnetic order is undecided, since the lowest states are too close to rank with confidence. One of them has a net moment of 3.0 μB per formula unit, and the values are for another. Spins are parallel out to 12.01 Å, and opposed in all of the Co1–Nb1 pairs at 12.44 Å and in all of the Co1–Nb2 pairs at 12.47 Å. That leaves out the Co and Nb atoms with smaller moments.", "This is the lowest state found from 17 collinear starts. The list's distances and energies, per magnetic atom, are from rougher runs with fewer k-points, on the structure to which parallel spins first relaxed. With the two compared states relaxed and with the full k-points, this state lies 0.5 meV per magnetic atom below parallel spins. The list leaves out further states, from +4.9 up. The atoms that count as magnetic here are half of the Co and 1/3 of the Nb.", "Parallel spins gain 61 meV per magnetic atom by a distortion that changes the crystal's symmetry, to which an opposed order led, and the comparison allows for that."]}}